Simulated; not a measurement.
{"formula": "PaON", "space_group": "Pnma", "property": "spin–orbit splittings at the band edges", "method": {"name": "r²SCAN with spin–orbit coupling", "program": "dft", "known_error": "In our tests on 11 semiconductors with no atom heavier than tellurium, r²SCAN's split-off energies were typically 5% under the measured ones (in Carrier and Wei, arXiv:cond-mat/0403409), while its gaps are usually too narrow, and its spin splittings have had only one test against measurement (Sakano et al., arXiv:1205.3005)."}, "notes": ["The bands, and so the gap, were made self-consistent with spin–orbit coupling, with no atom moved.", "The crystal has an inversion, which with time reversal keeps every level twofold, so no band's spins are split.", "Coordinates of k are in the reciprocal axes of the conventional cell.", "The remaining notes are on the crystal's structure and ground state.", "Few compounds of Pa have been made, so a missing competing phase is likelier than usual.", "Where empty 5f levels set the gap, that in r²SCAN can be far narrower than a hybrid functional's, and we haven't tested it against measurement."], "values": {"r²SCAN_gap_without_the_coupling_eV": 2.19, "r²SCAN_gap_with_the_coupling_eV": 2.12, "valence_top_at": "near k = (0, 0.43, 0)", "conduction_bottom_at": "zone-boundary point k = (0, 0, 0.5)", "valence_spin_splitting_meV": 0, "valence_spin_splitting_coefficient_α_eV_Å": 0, "conduction_spin_splitting_meV": 0, "conduction_spin_splitting_coefficient_α_eV_Å": 0}, "structure": {"cell": {"a": 7.622, "b": 3.822, "c": 5.416}, "sites": [["Pa", "4c", 0.1259, 0.25, 0.2366], ["O", "4c", 0.3818, 0.25, 0.9865], ["N", "4c", 0.3702, 0.25, 0.4864]], "relaxed_in": "r²SCAN", "starting_structure": "a calculated one from the Alexandria database"}, "ground_state": {"method": "r²SCAN", "program": "dft", "energy_above_hull_meV_per_atom": 0, "magnetic_order": "none"}, "notes_on_the_results": {"notes": ["Without the coupling, neither edge is a threefold level that lies clear of the other bands, so no split-off energy is given."]}, "run_times": {"this_property": ["r²SCAN+SOC single point with band energies (12 atoms, 60 k-points, with a search for the band edges over many further k-points): 11 s on 16 vCPUs (AMD EPYC)."]}}